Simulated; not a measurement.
{"formula": "Sr2S", "space_group": "P4/nmm", "property": "electric field gradients and quadrupole couplings", "method": {"name": "r²SCAN+rVV10", "program": "dft", "known_error": "In our tests on 74 crystals, none a known magnet or with a U, 83 quadrupole couplings lay typically 10% from the measured ones, but small ones can be far off, and in four salts with nearly degenerate d orbitals Fe's Mössbauer splittings were mostly 1.6 to 3 times too large."}, "notes": ["The gradients are for atoms at rest. Vzz is the tensor's principal value of largest size. A coupling is the size of eQVzz/h, for the isotope's tabulated quadrupole moment Q (Stone, IAEA, INDC(NDS)-0833, 2021). A site's number counts its element's sites in the structure's order.", "The gradients are those of the magnetic state, whose order, uneven filling of the orbitals or slight distortion can give a site a gradient or an asymmetry that the structure's symmetry forbids. Where it makes a site's atoms differ, the largest is given. An NQR line leaves out the hyperfine field of that order, which would split it."], "caution": "Some of these results are doubtful; see the notes after them.", "structure": {"origin_choice": 2, "cell": {"a": 4.271, "c": 11.941}, "sites": [["Sr", "2c", 0.25, 0.25, 0.1215], ["Sr", "2c", 0.25, 0.25, 0.6243], ["S", "2c", 0.25, 0.25, 0.3745]], "relaxed_in": "r²SCAN+rVV10", "starting_structure": "a calculated one from the Open Quantum Materials Database"}, "values": {"sites": {"Sr1": {"Vzz_1e21_V_per_m2": -3.07, "asymmetry": 0.0, "isotope": "87Sr", "quadrupole_coupling_size_MHz": 22.7, "highest_NQR_line_MHz": 3.78}, "Sr2": {"Vzz_1e21_V_per_m2": 2.51, "asymmetry": 0.0, "isotope": "87Sr", "quadrupole_coupling_size_MHz": 18.5, "highest_NQR_line_MHz": 3.09}, "S": {"Vzz_1e21_V_per_m2": -0.38, "asymmetry": 0.0, "Vzz_axis": "along c (towards a neighbouring Sr)", "isotope": "33S", "quadrupole_coupling_size_MHz": 0.641, "highest_NQR_line_MHz": 0.321}}}, "ground_state": {"method": "r²SCAN+rVV10", "program": "dft", "energy_above_hull_meV_per_atom": 76, "magnetic_order": "ferromagnetic", "kind_of_order_is_decided_in_this_method": false}, "notes_on_the_results": {"notes": ["At S, a coarser mesh of k-points changes the gradient by 25%.", "By Löwdin's projections, S's p orbital along the axis of Vzz holds 1.62 electrons, and the two across it 1.61 each on average. These counts move charge from anions to cations, so they compare only between sites with like neighbours, and to about 0.03 electron. In our tests an imbalance of under 0.2 electron followed the gradient poorly.", "At Sr1 and Sr2, a coarser mesh of k-points may change the gradient by up to a quarter, or by 0.04 × 10²¹ V/m² where it is small.", "The remaining notes are on the crystal's structure and ground state.", "The magnetic order is undecided, since the lowest states are too close to rank with confidence. DFT often gives a metal weak moments that the real one lacks, so this one's may not be real."]}, "run_times": {"this_property": ["r²SCAN+rVV10 single point with electric field gradients, 2 runs (6 atoms, spin-polarised): 44 s (1,960 k-points) and 2.8 min (864 k-points) on 16 vCPUs (AMD EPYC).", "r²SCAN+rVV10 single point (6 atoms, 384 k-points, spin-polarised): 57 s on 4 vCPUs (AMD EPYC).", "Together these used 60 vCPU-minutes."]}}